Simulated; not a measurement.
{"formula": "Na2U2O5F2", "space_group": "I4/mmm", "property": "relaxed structure and formation energy", "method": {"name": "r²SCAN+U (U = 1 eV on uranium)", "program": "dft", "known_error": "On oxides and halides of Ce and uranium in our tests, it missed measured formation enthalpies by 0.04 eV per atom on average."}, "notes": ["A learned potential took the relaxation's first steps, and DFT finished it. No distortion of lower symmetry was looked for, except any that an order of spins or orbitals brings, so the crystal may be unstable against one.", "The values with spin–orbit coupling rest on a further run, with no atom moved and the spins started along c. All the others leave it out.", "The hull is built from a list of measured and predicted phases of these elements, in the same method. Most of those were relaxed by a learned potential and then loosely by DFT, which in a few left the potential's cell as it was.", "The energies of the metals with a U, and of O₂, F₂ and Cl₂, each have a shift that is fitted to measured formation enthalpies.", "In our tests on fluorides of Cr and Co, the method favoured the metal's higher valence by about 0.2 eV per metal atom, which bears on the energy above the hull.", "A label such as O1 counts that element's sites, in the structure's order.", "The formation energy is relative to bcc Na, uranium's fitted energy, O₂'s fitted energy and F₂'s fitted energy.", "Our list of phases has no other structure of this formula, so none was compared.", "The moments on uranium are the spins alone, without the orbital moment, which opposes the spin and is usually as large or larger. The real moments on uranium, and their order, may be quite different, or they may vanish.", "Uranium has no stable isotope, so this crystal is radioactive.", "Its gap is called direct or indirect in the zone of the magnetic cell, which is twice as large as the crystal's primitive cell and folds its bands.", "The formation energy isn't corrected for spin–orbit coupling.", "In our tests on UO₂, CeO₂ and CeF₃, the gap in r²SCAN+U was about 1 to 3 eV too narrow (against the measured gaps in Chen and Kaltsoyannis, J. Phys. Chem. C 126, 11426, 2022; Lukens et al., Chemical Science, 2023; and Itoh et al., Journal of Luminescence, 2009).", "With spin–orbit coupling a gap in r²SCAN+U is usually too narrow, so it needn't be nearer the real one than the gap without.", "r²SCAN+U can choose the wrong magnetic order, or give one to a crystal that really has none."], "caution": "Some of these results are doubtful; see the notes after them.", "values": {"formation_energy_eV_per_atom": -3.226, "energy_above_hull_meV_per_atom": 64, "band_gap_eV": 2.5, "gap_is_direct": false, "least_direct_gap_eV": 2.53, "density_g_per_cm3": 5.77, "volume_Å3_per_atom": 16.75, "magnetic_order": "antiferromagnetic", "kind_of_order_is_decided_in_this_method": true, "net_moment_μB_per_formula_unit": 0.0, "band_gap_with_spin_orbit_eV": 2.08, "dimensions_of_bonding": 3, "is_polar": false, "nearest_neighbours_Å": {"U–O": 2.09, "Na–F": 2.18}, "neighbours": {"Na": "5 F (1 at 2.18 and 4 at 3.04 Å) and 4 O at 2.53 Å", "U": "5 O (1 at 2.09 and 4 at 2.14 Å) and 1 F at 2.24 Å [UO₅F octahedron, angles 82 to 98°]", "O1": "2 U at 2.09 Å (180° apart)", "O2": "2 U at 2.14 Å (164° apart) and 2 Na at 2.53 Å", "F": "5 Na (1 at 2.18 and 4 at 3.04 Å) and 1 U at 2.24 Å"}, "shortest_distances_of_other_pairs_Å": {"Na–U": 3.44}, "lowest_mixture_of_other_formulas": [{"formula": "U2O5", "space_group": "C2/c", "share_of_atoms": 0.636, "formation_energy_eV_per_atom": -3.477, "structure_is_by_analogy": true}, {"formula": "NaF", "space_group": "Fm-3m", "share_of_atoms": 0.364, "formation_energy_eV_per_atom": -2.962, "structure_is_from": "the Materials Project"}], "energy_above_that_mixture_meV_per_atom": 64}, "structure": {"cell": {"a": 4.231, "c": 20.581}, "sites": [["Na", "4e", 0, 0, 0.3163], ["U", "4e", 0, 0, 0.1017], ["O", "2a", 0, 0, 0], ["O", "8g", 0, 0.5, 0.1159], ["F", "4e", 0, 0, 0.2104]], "relaxed_in": "r²SCAN+U (U = 1 eV on uranium)", "before_relaxation": {"source": "a calculated one from the Alexandria database", "space_group": "I4/mmm", "cell": {"a": 4.253, "c": 20.762}, "sites": [["Na", "4e", 0, 0, 0.3163], ["U", "4e", 0, 0, 0.1011], ["O", "2a", 0, 0, 0], ["O", "8g", 0, 0.5, 0.1144], ["F", "4e", 0, 0, 0.2095]]}}, "notes_on_the_results": {"notes": ["Through its 4 O and 5 F, Na shares faces with 4 Na and 4 U, edges with 4 Na, and corners with 4 Na and 1 U. Through its 5 O and 1 F, U shares faces with 4 Na, and corners with 1 Na and 5 U (U–O–U 164 to 180°).", "Occupations of the f shells' natural orbitals, out of 1 for each spin, with U = 1 eV on uranium: U, majority 1.00, 0.23 × 2, 0.18, 0.09, 0.08 × 2 and minority 0.17 × 2, 0.14, 0.08 × 3, 0.00. These 5f orbitals are found without spin–orbit coupling, which would mix them, so the real states are combinations of them.", "The electrons with a U may settle in several states, and this is the lowest that a search found in this cell."]}, "run_times": {"relaxation_and_ground_state": ["The learned potential PET-OMat, first guess at the structure, which DFT may not use (11 atoms): 7 s on 4 vCPUs (AMD EPYC).", "r²SCAN+U single point, 16 runs: from 14 s (11 atoms, 49 k-points, light settings) to 54 s (22 atoms, 32 k-points, spin-polarised, light settings) on 4 vCPUs, summing to 8.2 min.", "r²SCAN+U single point, 3 runs (22 atoms, spin-polarised): from 10 s (36 k-points, light settings) to 56 s (100 k-points) on 16 vCPUs (Intel Xeon), summing to 86 s.", "r²SCAN+U search for the lowest filling of the orbitals, 2 runs (spin-polarised, light settings): 17 s (11 atoms, 25 k-points) and 28 s (22 atoms, 15 k-points) on 4 vCPUs (Intel Xeon).", "r²SCAN+U relaxation (11 atoms, 64 k-points, spin-polarised, 6 steps): 76 s on 4 vCPUs (Intel Xeon).", "r²SCAN+U single point with band energies, 3 runs (22 atoms, spin-polarised): from 22 s (24 k-points, bands at 13 k-points) to 53 s (100 k-points, bands at 42 k-points) on 16 vCPUs, summing to 1.8 min.", "r²SCAN+U+SOC single point with band energies, 2 runs (22 atoms, 24 k-points): 2.3 min (bands at 13 k-points) and 18 min (with a search for the band edges over many further k-points) on 16 vCPUs (Intel Xeon).", "Together these used 6.9 vCPU-hours."]}}